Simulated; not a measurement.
{"formula": "CaLa6Rh4", "space_group": "P1", "property": "orbital make-up of the electronic states", "method": {"name": "r²SCAN, with Löwdin's projections of the states", "program": "our DFT code", "known_error": "In our tests on 61 crystals, our DFT code and VASP agreed within 0.05 eV on a centre and 1 point on a share nine times in ten, but another choice of orbitals often changes a share by 10 to 60% of itself, and typically moves a centre by 0.1 eV, or by 0.3 for an early metal's d and 0.7 for a metal's p."}, "notes": ["Our DFT code projects the states on free atoms' orbitals, made orthogonal by Löwdin's method, and our own script averages over energy, so counts and shares are approximate.", "A shell's centre is the mean energy of the middle 80% of its filled states, over all its element's atoms, and its marks are the means around their 10% and 90% points. Its count includes its share of the bonds, so a formally empty shell has one too.", "Energies are from the Fermi level, and states are counted down to −12 eV, or −17 for La 5d. A shell may have gaps between its marks, so its centre is a mean and needn't be a level. Weight in a distant band can pull a mark far out, and the centre too.", "Densities of states are of both spins, and are converged to about 5%, except beside narrow peaks and in dips. Those at the Fermi level are averaged over about 0.1 eV, so beside a steep edge they take in its tail.", "The rest of the states lies in shells that aren't named, such as most elements' outer s, or in no orbital, as between the atoms. Most metals' empty p shells aren't projected on, so their neighbours' counts and shares take in part of that weight.", "The empty d shell of Ca is projected on for the shares, and not for the counts.", "The d shells of Ca and La are wide enough to take in part of the neighbours' states, so their weight in the filled states and at the Fermi level can be too high.", "The f shell of La is empty in the free atom, so its count is mixed in from other states, and its weight in the filled states and at the Fermi level depends much on the projection."], "values": {"filled_shells": {"La 5d": {"electrons_per_atom": 2.2, "centre_eV": -1.88, "lower_mark_eV": -3.4, "upper_mark_eV": -0.3}, "La 4f": {"electrons_per_atom": 0.2, "centre_eV": -1.99, "lower_mark_eV": -3.1, "upper_mark_eV": -0.3}, "Rh 4d": {"electrons_per_atom": 8.3, "centre_eV": -2.59, "lower_mark_eV": -3.4, "upper_mark_eV": -1.7}}, "states_at_the_fermi_level_per_eV_per_atom": 0.66, "mean_states_per_eV_per_atom_in_ranges_from_the_fermi_level": {"−1.5 to 0 eV": 0.65, "−0.3 to 0 eV": 0.69, "0 to 0.3 eV": 0.76, "0 to 1.5 eV": 1.06}, "shares_at_the_fermi_level_percent": {"La 5d": 62, "Rh 4d": 10, "La 4f": 6, "Ca 3d": 4, "the rest": 18}, "states_at_the_fermi_level_per_eV_per_atom_of_its_element": {"Ca 3d": 0.32, "La 5d": 0.75, "La 4f": 0.069, "Rh 4d": 0.18}}, "structure": {"cell": {"a": 6.288, "b": 6.33, "c": 9.049, "alpha": 105, "beta": 100.84, "gamma": 109.96}, "sites": [["Ca", "1a", 0, 0, 0], ["La", "1a", 0.1214, 0.5364, 0.6409], ["La", "1a", 0.4297, 0.2593, 0.4036], ["La", "1a", 0.4628, 0.2201, 0.8199], ["La", "1a", 0.4748, 0.7579, 0.0964], ["La", "1a", 0.7407, 0.9234, 0.5808], ["La", "1a", 0.9287, 0.5192, 0.2173], ["Rh", "1a", 0.0035, 0.4758, 0.9271], ["Rh", "1a", 0.2, 0.9031, 0.5066], ["Rh", "1a", 0.6628, 0.5865, 0.723], ["Rh", "1a", 0.8732, 0.067, 0.3216]], "relaxed_in": "r²SCAN", "starting_structure": "a calculated one from the Alexandria database"}, "ground_state": {"method": "r²SCAN", "program": "our DFT code", "energy_above_hull_meV_per_atom": 57, "magnetic_order": "none"}, "notes_on_the_results": {"notes": ["Within 1.5 eV of the Fermi level the density of states, per eV and atom and averaged over about 0.1 eV, is highest (1.54) at the upper end of that range. Within 1.5 eV of the Fermi level it is lowest (0.56) at −0.80 eV."]}, "run_times": {"this_property": ["Our DFT code, r²SCAN single point with density of states, 2 runs (11 atoms, 245 k-points, 1,152-point k-mesh for the density of states): 5.3 to 6.8 min each on 16 vCPUs (Intel Xeon).", "Of these, the runs added for the analysis of the shells (methods run: r²SCAN) used 86 vCPU-minutes.", "Of these, the runs added for the analysis of the Fermi level (methods run: r²SCAN) used 1.8 vCPU-hours.", "A calculation may also rest on runs that weren't added for it."]}}